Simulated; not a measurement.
{"formula": "HoAl3", "space_group": "Pm-3m", "property": "orbital make-up of the electronic states", "method": {"name": "r²SCAN, with Löwdin's projections of the states", "program": "our DFT code", "known_error": "In our tests on 61 crystals, our DFT code and VASP agreed within 0.05 eV on a centre and 1 point on a share nine times in ten, but another choice of orbitals often changes a share by 10 to 60% of itself, and typically moves a centre by 0.1 eV, or by 0.3 for an early metal's d and 0.7 for a metal's p."}, "notes": ["Our DFT code projects the states on free atoms' orbitals, made orthogonal by Löwdin's method, and our own script averages over energy, so counts and shares are approximate.", "A shell's centre is the mean energy of the middle 80% of its filled states, over all its element's atoms, and its marks are the means around their 10% and 90% points. Its count includes its share of the bonds, so a formally empty shell has one too.", "Energies are from the Fermi level, and states are counted down to −17 eV. A shell may have gaps between its marks, so its centre is a mean and needn't be a level. Weight in a distant band can pull a mark far out, and the centre too.", "Densities of states are of both spins, and are converged to about 5%, except beside narrow peaks and in dips. Those at the Fermi level are averaged over about 0.1 eV, so beside a steep edge they take in its tail.", "The rest of the states lies in shells that aren't named, such as most elements' outer s, or in no orbital, as between the atoms. Most metals' empty p shells aren't projected on, so their neighbours' counts and shares take in part of that weight.", "The d shell of Ho is wide enough to take in part of the neighbours' states, so its weight in the filled states and at the Fermi level can be too high.", "The remaining notes are on the crystal's structure and ground state.", "A real form can lie above another if it is made at high pressure or temperature. DFT can also misrank two forms, as r²SCAN puts rutile above anatase, and hcp Co above bcc.", "Ho is calculated as trivalent, with its 4f electrons held in the core, so their moment and levels are left out. Its PAW file is pslibrary's, regenerated with an added f projector that was set by agreement with VASP."], "values": {"filled_shells": {"Ho 5d": {"electrons_per_atom": 2.8, "centre_eV": -2.55, "lower_mark_eV": -5.8, "upper_mark_eV": -0.6}, "Al 3p": {"electrons_per_atom": 2.0, "centre_eV": -3.3, "lower_mark_eV": -7.2, "upper_mark_eV": -1.0}}, "states_at_the_fermi_level_per_eV_per_atom": 0.27, "mean_states_per_eV_per_atom_in_ranges_from_the_fermi_level": {"−1.5 to 0 eV": 0.33, "−0.3 to 0 eV": 0.29, "0 to 0.3 eV": 0.28, "0 to 1.5 eV": 0.4}, "shares_at_the_fermi_level_percent": {"Al 3p": 47, "Ho 5d": 39, "the rest": 14}, "states_at_the_fermi_level_per_eV_per_atom_of_its_element": {"Ho 5d": 0.42, "Al 3p": 0.17}}, "structure": {"cell": {"a": 4.219}, "sites": [["Ho", "1a", 0, 0, 0], ["Al", "3c", 0, 0.5, 0.5]], "relaxed_in": "r²SCAN", "starting_structure": "a calculated one from the Materials Project"}, "ground_state": {"method": "r²SCAN", "program": "our DFT code", "energy_above_hull_meV_per_atom": 7, "magnetic_order_without_4f_moments": "none"}, "notes_on_the_results": {"notes": ["Within 1.5 eV of the Fermi level the density of states, per eV and atom and averaged over about 0.1 eV, is highest (0.66) at +1.15 eV. Within 1.5 eV of the Fermi level it is lowest (0.25) at +0.35 eV.", "The remaining notes are on the crystal's structure and ground state.", "The crystal lies 7 meV per atom above another structure of this formula, one from the Materials Project in space group R-3m."]}, "run_times": {"this_property": ["Our DFT code, r²SCAN single point with density of states (4 atoms, 9×9×9 k-mesh, 16×16×16 k-mesh for the density of states): 7 s on 4 vCPUs (AMD EPYC)."]}}